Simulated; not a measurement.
{"material": "Ni on InP(110)", "family": "semiconductors under one contact", "design": {"semiconductor": "InP", "face": "(110)", "contact": "Ni"}, "name": "Ni on InP(110)", "semiconductor": "InP", "semiconductor_face": "(110)", "contact": "Ni", "contact_structure": "fcc", "contact_space_group": "Fm-3m", "spin": "collinear, started from parallel moments", "terminating_element": null, "segregated_element": null, "method": "Periodic cells of alternating semiconductor and contact, each with two interfaces and its own orientation of the contact, which takes the strain. The learned potential PET-MAD chose each cell's endings and arrangement. Our DFT code then relaxed all but the semiconductor's middle in r²SCAN (PAW, 480 eV). A barrier joins r²SCAN's Fermi level to the bulk's HSE06 band edges through the electrostatic potential in that middle, with spin–orbit coupling in the valence edge. It and the interface energy are means of the cell's two interfaces. The interface energy is against the bulk semiconductor and the strained contact, whose strain energy is r²SCAN's, at the chemical potentials given, which are in the middle of any range that is left free, and against the pure element for any added atoms. What any stress in that crystal adds to their difference is taken out. The comparison with measurements doesn't test that strain energy. The interface energy with no reservoir has each cell at the potentials that favour it least, of those that the two crystals allow. A relaxation has settled once its forces are under 0.12 eV/Å and the next step promises under 0.03 eV, or once they are under 0.35 eV/Å and two steps have gained under 0.03 eV.", "check_against_measurements": {"summary": "The calculated electron barriers were compared with 84 published values, for cleanly laid metals and a few silicides on 16 semiconductors, and their difference between two semiconductors under one contact was 0.42 eV off (root mean square), or 0.38 eV without two partly finished cases. Diamond, SiC, GaN and ZnO were then set aside, as their barriers had been 0.6 to 1.2 eV off in separate checks of changing the contact, and on the other eleven it was 0.30 eV off, against 0.58 eV for predicting none, with barriers that were 0.16 eV too low on average, and nearly 0.4 eV on ZnS, ZnTe and CdTe. The difference between two contacts on one III–V crystal was worse than predicting none, and so was that between two nitrides or other such compounds on Si or Ge. On Ge, counting a later comparison, six of the seven contacts that were calculated under 0.35 eV measure 0.49 to 0.60. The ordered alloys, InAs, GaSb, AlSb, AlP, BP, BAs, BeTe, CdSe, the polar faces of CdS, compound contacts on any of these but Si and Ge, hole barriers, interface energies and the effect of changing the face are unchecked.", "properties": {"electron barrier": {"bar": "missed, with an error in a change of 0.42 eV, against a bar of 0.40 and 1.50 for predicting no change, once two partly finished cases are counted", "least_change_taken_as_resolved": "0.45 eV"}}, "failed": {"a barrier's change between two contacts on one III–V crystal": "an error in a change of 0.22 eV, against a bar of 0.40 and 0.17 for predicting no change", "a barrier's change between two nitrides or other such compounds on Si or Ge": "an error in a change of 0.36 eV, against a bar of 0.40 and 0.26 for predicting no change"}}, "notes": ["every interface is clean and at 0 K; the search lets the outer 3 to 4 Å of each crystal mix, which for a reactive metal can take up most or all of the contact, as that may be only 11 Å thick", "the search is short and can miss the lowest arrangement, and the barriers have no image lowering or band bending", "the k-mesh is shifted to leave out the zone's centre, so states at a band's very edge aren't sampled; a negative barrier means that the Fermi level lies in the band, and its size is rough", "VASP supplied the band edges' small steps from the k-mesh to the true extrema, and the spin–orbit shift"], "caution": "Some of these results are doubtful; see the notes after them.", "electron_barrier_eV": 0.51, "hole_barrier_eV": 0.83, "hse06_band_gap_eV": 1.34, "interface_energy_J_per_m2": -0.37, "interface_energy_with_no_reservoir_J_per_m2": -0.09, "values_are": "means over the cells", "cells_without_a_result": 0, "barrier_standard_error_eV": 0.1, "barrier_standard_error_is": "from the 0.14 eV by which such a contact's cells usually scatter", "chemical_potentials_against_the_elements_eV": {"In": -0.38, "P": -0.38, "Ni": 0.0}, "cells": [{"contact_face": "(311)", "contact_strains_percent": [2.4, -4.0], "area_angstrom2": 49.3, "formula": "In25Ni61P31", "electron_barrier_eV": 0.53, "hole_barrier_eV": 0.81, "interface_energy_J_per_m2": -0.51, "rough_electron_barriers_at_the_semiconductors_upper_and_lower_faces_from_the_field_in_its_middle_eV": [0.64, 0.42], "k_mesh": [4, 4, 1], "largest_force_eV_per_angstrom": 0.082, "relaxation_settled": true, "thickest_mixed_layer_angstrom": 4.3, "contact_atoms": 61, "contact_atoms_over_3.6_angstrom_from_the_semiconductors": 16, "structure_from_the_learned_potential": {"lattice_angstrom": [[4.174, 5.904, 0.0], [-4.174, 5.904, 0.0], [0.52, -5.406, 39.57]], "species": ["Ni", "Ni", "Ni", "Ni", "Ni", "Ni", "Ni", "Ni", "Ni", "Ni", "P", "P", "Ni", "Ni", "Ni", "P", "P", "Ni", "Ni", "Ni", "Ni", "P", "Ni", "Ni", "In", "In", "In", "Ni", "P", "P", "P", "In", "In", "In", "P", "In", "P", "In", "In", "P", "P", "In", "In", "P", "P", "In", "In", "P", "P", "In", "In", "P", "P", "In", "In", "P", "P", "In", "In", "P", "P", "P", "P", "In", "In", "In", "In", "P", "P", "In", "Ni", "Ni", "In", "P", "P", "Ni", "Ni", "Ni", "Ni", "Ni", "Ni", "Ni", "P", "Ni", "Ni", "P", "P", "Ni", "Ni", "Ni", "Ni", "Ni", "Ni", "Ni", "Ni", "Ni", "Ni", "Ni", "Ni", "Ni", "Ni", "Ni", "Ni", "Ni", "Ni", "Ni", "Ni", "Ni", "Ni", "Ni", "Ni", "Ni", "Ni", "Ni", "Ni", "Ni", "Ni"], "cartesian_positions_angstrom": [[-0.098, 7.812, -17.542], [-0.085, 5.414, -17.522], [-0.095, 10.139, -17.525], [-0.003, 0.738, -17.485], [-0.059, 3.096, -17.473], [2.199, 7.814, -16.522], [-2.071, 4.284, -16.47], [-2.047, 9.023, -16.435], [2.242, 5.456, -16.413], [-1.876, 6.631, -16.116], [0.447, 6.599, -15.811], [-3.925, 5.414, -15.686], [0.222, 1.764, -15.168], [0.236, 4.42, -15.162], [0.288, 8.76, -15.155], [-1.522, 3.076, -14.739], [-1.887, 8.272, -14.465], [-1.218, 10.459, -14.199], [2.053, 6.922, -14.169], [-2.52, 4.882, -14.104], [-0.519, 6.528, -13.83], [1.143, 5.099, -13.152], [-2.856, 6.962, -12.968], [-1.245, 8.751, -12.446], [-0.337, 2.74, -12.172], [0.166, 10.864, -11.919], [1.041, 7.616, -11.77], [-0.348, 5.302, -11.577], [-1.664, 7.015, -11.206], [-0.01, 4.421, -9.542], [-0.004, 10.391, -9.372], [2.068, 8.864, -9.31], [-2.065, 8.868, -9.349], [-0.007, 5.843, -7.371], [2.068, 7.346, -7.28], [0.014, 0.042, -7.283], [-2.059, 7.372, -7.278], [-2.087, 8.855, -5.218], [-2.087, 2.952, -5.218], [0.0, 10.331, -5.218], [0.0, 4.428, -5.218], [-4.174, 5.904, -3.131], [0.0, 5.904, -3.131], [-2.087, 7.38, -3.131], [2.087, 7.38, -3.131], [-2.087, 8.855, -1.044], [-2.087, 2.952, -1.044], [0.0, 10.331, -1.044], [0.0, 4.428, -1.044], [-4.174, 5.904, 1.044], [0.0, 5.904, 1.044], [-2.087, 7.38, 1.044], [2.087, 7.38, 1.044], [-2.087, 8.855, 3.131], [-2.087, 2.952, 3.131], [0.0, 10.331, 3.131], [0.0, 4.428, 3.131], [-4.174, 5.904, 5.218], [0.0, 5.904, 5.218], [-2.087, 7.38, 5.218], [2.087, 7.38, 5.218], [0.011, 4.431, 7.298], [-0.035, 10.297, 7.265], [2.066, 2.908, 7.376], [2.074, 8.903, 7.263], [-0.091, 5.926, 9.383], [-4.112, 5.758, 9.418], [-2.156, 7.398, 9.5], [2.178, 7.347, 9.29], [-1.726, 3.689, 10.998], [-2.151, 7.991, 11.632], [1.552, 7.098, 11.363], [1.221, 4.566, 11.841], [-0.033, 8.392, 12.002], [0.475, 0.695, 12.417], [-0.142, 10.545, 11.728], [-0.0, 2.651, 13.344], [0.08, 6.662, 13.356], [2.728, 6.222, 13.393], [-1.246, 9.304, 13.602], [-2.202, 6.91, 13.998], [1.66, 8.691, 13.591], [-1.301, 4.756, 14.055], [1.094, 4.765, 14.557], [0.688, 10.859, 14.031], [1.486, 7.018, 15.043], [1.384, 2.678, 15.12], [-0.401, 1.128, 15.52], [-0.671, 3.519, 15.692], [-0.613, 5.958, 15.755], [-0.372, 8.296, 15.604], [3.303, 4.715, 15.716], [1.712, 8.326, 16.785], [-2.453, 7.155, 16.749], [1.613, 5.956, 16.892], [1.586, 3.637, 16.968], [-2.696, 4.786, 16.499], [-0.272, 2.37, 17.835], [3.912, 5.94, 17.784], [-0.253, 9.493, 17.799], [-0.257, 7.155, 17.88], [-0.367, 4.771, 17.836], [2.017, 7.151, 18.936], [2.018, 4.796, 18.975], [2.022, 2.398, 18.93], [-2.214, 5.937, 18.832], [1.977, 9.503, 18.867], [0.085, 5.951, 19.948], [0.079, 3.584, 19.906], [0.096, 1.215, 19.933], [0.09, 10.666, 19.936], [0.111, 8.324, 19.976], [-1.826, 4.764, 20.982], [2.371, 8.323, 21.038], [2.382, 5.984, 21.035], [2.364, 3.592, 20.993], [-1.802, 7.105, 20.968]]}, "structure_relaxed_in_r2scan": {"lattice_angstrom": [[4.174, 5.904, 0.0], [-4.174, 5.904, 0.0], [0.504, -5.412, 39.642]], "species": ["Ni", "Ni", "Ni", "Ni", "Ni", "Ni", "Ni", "Ni", "Ni", "Ni", "P", "P", "Ni", "Ni", "Ni", "P", "P", "Ni", "Ni", "Ni", "Ni", "P", "Ni", "Ni", "In", "In", "In", "Ni", "P", "P", "P", "In", "In", "In", "P", "In", "P", "In", "In", "P", "P", "In", "In", "P", "P", "In", "In", "P", "P", "In", "In", "P", "P", "In", "In", "P", "P", "In", "In", "P", "P", "P", "P", "In", "In", "In", "In", "P", "P", "In", "Ni", "Ni", "In", "P", "P", "Ni", "Ni", "Ni", "Ni", "Ni", "Ni", "Ni", "P", "Ni", "Ni", "P", "P", "Ni", "Ni", "Ni", "Ni", "Ni", "Ni", "Ni", "Ni", "Ni", "Ni", "Ni", "Ni", "Ni", "Ni", "Ni", "Ni", "Ni", "Ni", "Ni", "Ni", "Ni", "Ni", "Ni", "Ni", "Ni", "Ni", "Ni", "Ni", "Ni", "Ni"], "cartesian_positions_angstrom": [[-0.1, 7.824, -17.576], [-0.065, 5.422, -17.564], [-0.086, 10.152, -17.548], [0.004, 0.743, -17.528], [-0.06, 3.099, -17.53], [2.196, 7.825, -16.555], [-2.054, 4.297, -16.483], [-2.053, 9.035, -16.481], [2.249, 5.467, -16.437], [-1.876, 6.656, -16.151], [0.426, 6.596, -15.821], [-3.925, 5.42, -15.684], [0.214, 1.761, -15.204], [0.275, 4.415, -15.148], [0.283, 8.773, -15.181], [-1.512, 3.083, -14.743], [-1.914, 8.283, -14.486], [-1.229, 10.466, -14.204], [2.025, 6.92, -14.232], [-2.513, 4.882, -14.092], [-0.521, 6.514, -13.831], [1.174, 5.169, -13.12], [-2.847, 6.979, -12.956], [-1.17, 8.732, -12.501], [-0.348, 2.742, -12.171], [0.162, 10.875, -11.908], [1.068, 7.642, -11.762], [-0.323, 5.306, -11.554], [-1.626, 7.059, -11.208], [-0.03, 4.375, -9.553], [-0.03, 10.404, -9.37], [2.026, 8.841, -9.282], [-2.066, 8.856, -9.327], [-0.019, 5.818, -7.376], [2.05, 7.328, -7.257], [0.007, 0.036, -7.278], [-2.065, 7.36, -7.27], [-2.087, 8.855, -5.218], [-2.087, 2.952, -5.218], [0.0, 10.331, -5.218], [0.0, 4.428, -5.218], [-4.174, 5.904, -3.131], [0.0, 5.904, -3.131], [-2.087, 7.38, -3.131], [2.087, 7.38, -3.131], [-2.087, 8.855, -1.044], [-2.087, 2.952, -1.044], [0.0, 10.331, -1.044], [0.0, 4.428, -1.044], [-4.174, 5.904, 1.044], [0.0, 5.904, 1.044], [-2.087, 7.38, 1.044], [2.087, 7.38, 1.044], [-2.087, 8.855, 3.131], [-2.087, 2.952, 3.131], [0.0, 10.331, 3.131], [0.0, 4.428, 3.131], [-4.174, 5.904, 5.218], [0.0, 5.904, 5.218], [-2.087, 7.38, 5.218], [2.087, 7.38, 5.218], [0.012, 4.435, 7.301], [-0.027, 10.292, 7.247], [2.072, 2.917, 7.352], [2.078, 8.897, 7.254], [-0.074, 5.958, 9.379], [-4.094, 5.753, 9.397], [-2.149, 7.42, 9.482], [2.198, 7.369, 9.311], [-1.773, 3.72, 10.984], [-2.179, 7.993, 11.614], [1.559, 7.092, 11.375], [1.215, 4.553, 11.832], [-0.043, 8.376, 12.01], [0.468, 0.694, 12.408], [-0.125, 10.547, 11.711], [-0.009, 2.665, 13.328], [0.089, 6.639, 13.353], [2.747, 6.195, 13.391], [-1.243, 9.317, 13.588], [-2.182, 6.917, 13.967], [1.665, 8.677, 13.58], [-1.253, 4.75, 14.007], [1.095, 4.77, 14.589], [0.712, 10.87, 14.024], [1.502, 7.023, 15.028], [1.381, 2.67, 15.098], [-0.408, 1.138, 15.525], [-0.692, 3.521, 15.699], [-0.634, 5.957, 15.768], [-0.388, 8.282, 15.597], [3.357, 4.714, 15.733], [1.692, 8.305, 16.808], [-2.468, 7.154, 16.764], [1.617, 5.946, 16.886], [1.59, 3.63, 16.949], [-2.682, 4.777, 16.598], [-0.276, 2.374, 17.86], [3.895, 5.945, 17.816], [-0.274, 9.486, 17.817], [-0.268, 7.145, 17.895], [-0.353, 4.768, 17.856], [2.007, 7.142, 18.952], [2.006, 4.788, 18.991], [2.006, 2.403, 18.943], [-2.213, 5.942, 18.858], [1.972, 9.503, 18.889], [0.089, 5.946, 19.981], [0.077, 3.585, 19.935], [0.09, 1.216, 19.974], [0.088, 10.663, 19.955], [0.096, 8.319, 19.992], [-1.822, 4.77, 21.01], [2.359, 8.324, 21.05], [2.39, 5.972, 21.065], [2.349, 3.594, 21.026], [-1.798, 7.114, 20.995]]}}, {"contact_face": "(110)", "contact_strains_percent": [-2.0, -2.0], "area_angstrom2": 49.3, "formula": "In23Ni62P26", "electron_barrier_eV": 0.48, "hole_barrier_eV": 0.85, "interface_energy_J_per_m2": -0.23, "rough_electron_barriers_at_the_semiconductors_upper_and_lower_faces_from_the_field_in_its_middle_eV": [0.63, 0.33], "k_mesh": [4, 4, 1], "largest_force_eV_per_angstrom": 0.048, "relaxation_settled": true, "thickest_mixed_layer_angstrom": 3.0, "contact_atoms": 62, "contact_atoms_over_3.6_angstrom_from_the_semiconductors": 24, "structure_from_the_learned_potential": {"lattice_angstrom": [[4.174, 5.904, 0.0], [-4.174, 5.904, 0.0], [-1.882, -2.116, 36.394]], "species": ["Ni", "Ni", "Ni", "Ni", "Ni", "Ni", "Ni", "Ni", "Ni", "Ni", "Ni", "Ni", "P", "P", "P", "P", "Ni", "Ni", "Ni", "Ni", "Ni", "Ni", "Ni", "In", "In", "In", "P", "In", "P", "P", "In", "In", "P", "In", "In", "P", "P", "In", "In", "P", "P", "In", "In", "P", "P", "In", "In", "P", "P", "In", "In", "P", "P", "In", "In", "P", "P", "P", "In", "In", "P", "In", "In", "In", "Ni", "Ni", "P", "P", "Ni", "Ni", "Ni", "Ni", "Ni", "P", "P", "Ni", "Ni", "Ni", "Ni", "Ni", "Ni", "Ni", "Ni", "Ni", "Ni", "Ni", "Ni", "Ni", "Ni", "Ni", "Ni", "Ni", "Ni", "Ni", "Ni", "Ni", "Ni", "Ni", "Ni", "Ni", "Ni", "Ni", "Ni", "Ni", "Ni", "Ni", "Ni", "Ni", "Ni", "Ni", "Ni"], "cartesian_positions_angstrom": [[0.024, 8.056, -15.545], [1.465, 4.089, -15.518], [-1.406, 6.09, -15.495], [-0.005, 2.138, -15.485], [2.846, 6.043, -15.474], [-2.77, 4.138, -15.459], [0.729, 6.045, -14.31], [-2.116, 8.058, -14.258], [-0.635, 4.09, -14.255], [2.087, 8.041, -14.006], [-3.565, 6.178, -13.948], [-0.533, 9.917, -13.923], [-0.142, 7.79, -13.403], [2.655, 5.864, -13.287], [-2.549, 4.324, -13.256], [0.202, 2.404, -13.122], [-1.278, 6.024, -12.865], [1.332, 4.224, -12.819], [-1.626, 8.245, -11.836], [0.832, 8.848, -11.797], [3.004, 7.32, -11.736], [-0.887, 3.896, -11.67], [3.216, 4.75, -11.369], [0.693, 6.171, -11.05], [-3.017, 6.34, -10.927], [2.098, 8.609, -9.499], [0.104, 10.334, -9.449], [2.061, 2.99, -9.435], [-0.078, 4.38, -9.381], [-2.092, 7.428, -7.316], [0.01, 11.811, -7.305], [-0.057, 5.909, -7.297], [2.077, 7.34, -7.295], [-2.087, 8.855, -5.218], [-2.087, 2.952, -5.218], [0.0, 10.331, -5.218], [0.0, 4.428, -5.218], [-4.174, 5.904, -3.131], [0.0, 5.904, -3.131], [-2.087, 7.38, -3.131], [2.087, 7.38, -3.131], [-2.087, 8.855, -1.044], [-2.087, 2.952, -1.044], [0.0, 10.331, -1.044], [0.0, 4.428, -1.044], [-4.174, 5.904, 1.044], [0.0, 5.904, 1.044], [-2.087, 7.38, 1.044], [2.087, 7.38, 1.044], [-2.087, 8.855, 3.131], [-2.087, 2.952, 3.131], [0.0, 10.331, 3.131], [0.0, 4.428, 3.131], [-4.174, 5.904, 5.218], [0.0, 5.904, 5.218], [-2.087, 7.38, 5.218], [2.087, 7.38, 5.218], [0.093, 4.305, 7.13], [1.965, 8.986, 7.159], [-1.974, 8.717, 7.414], [-0.074, 10.439, 7.544], [-1.28, 1.81, 9.402], [0.005, 5.016, 9.502], [-2.502, 6.868, 9.608], [-0.319, 10.928, 9.761], [-2.101, 4.641, 10.948], [0.336, 9.238, 11.08], [2.276, 5.869, 11.168], [0.155, 2.989, 11.245], [2.617, 3.829, 11.838], [-3.904, 6.212, 11.888], [1.843, 7.936, 11.895], [0.23, 5.693, 11.94], [-2.57, 7.868, 12.56], [-1.118, 3.968, 12.71], [-0.433, 7.885, 13.11], [0.858, 9.919, 13.173], [-1.858, 5.942, 13.354], [2.326, 5.918, 13.374], [-0.465, 1.982, 13.517], [0.928, 3.942, 13.539], [1.556, 7.929, 14.608], [0.21, 5.986, 14.628], [-1.105, 9.842, 14.64], [-3.933, 5.891, 14.658], [-2.502, 7.879, 14.747], [-1.201, 3.974, 14.812], [0.938, 3.973, 15.959], [2.309, 5.936, 15.861], [-0.452, 7.902, 15.918], [-0.464, 1.98, 15.954], [0.909, 9.865, 15.93], [-1.859, 5.937, 15.95], [0.233, 5.934, 17.158], [1.623, 7.898, 17.147], [-1.164, 9.87, 17.161], [-1.162, 3.96, 17.213], [-3.953, 5.926, 17.154], [-2.545, 7.901, 17.201], [-0.457, 7.896, 18.421], [0.919, 9.864, 18.422], [2.307, 5.935, 18.399], [-1.856, 5.93, 18.405], [-0.462, 1.989, 18.42], [0.929, 3.966, 18.428], [-1.169, 9.876, 19.663], [-3.959, 5.928, 19.629], [1.624, 7.902, 19.656], [-2.536, 7.895, 19.668], [-1.157, 3.953, 19.649], [0.233, 5.929, 19.677]]}, "structure_relaxed_in_r2scan": {"lattice_angstrom": [[4.174, 5.904, 0.0], [-4.174, 5.904, 0.0], [-1.875, -2.098, 36.488]], "species": ["Ni", "Ni", "Ni", "Ni", "Ni", "Ni", "Ni", "Ni", "Ni", "Ni", "Ni", "Ni", "P", "P", "P", "P", "Ni", "Ni", "Ni", "Ni", "Ni", "Ni", "Ni", "In", "In", "In", "P", "In", "P", "P", "In", "In", "P", "In", "In", "P", "P", "In", "In", "P", "P", "In", "In", "P", "P", "In", "In", "P", "P", "In", "In", "P", "P", "In", "In", "P", "P", "P", "In", "In", "P", "In", "In", "In", "Ni", "Ni", "P", "P", "Ni", "Ni", "Ni", "Ni", "Ni", "P", "P", "Ni", "Ni", "Ni", "Ni", "Ni", "Ni", "Ni", "Ni", "Ni", "Ni", "Ni", "Ni", "Ni", "Ni", "Ni", "Ni", "Ni", "Ni", "Ni", "Ni", "Ni", "Ni", "Ni", "Ni", "Ni", "Ni", "Ni", "Ni", "Ni", "Ni", "Ni", "Ni", "Ni", "Ni", "Ni", "Ni"], "cartesian_positions_angstrom": [[0.019, 8.035, -15.592], [1.465, 4.077, -15.566], [-1.399, 6.083, -15.552], [0.014, 2.126, -15.555], [2.839, 6.038, -15.533], [-2.757, 4.131, -15.523], [0.744, 6.044, -14.33], [-2.126, 8.052, -14.272], [-0.627, 4.088, -14.318], [2.094, 8.041, -14.05], [-3.569, 6.164, -13.993], [-0.529, 9.909, -14.013], [-0.142, 7.792, -13.412], [2.674, 5.832, -13.29], [-2.541, 4.301, -13.258], [0.162, 2.396, -13.122], [-1.268, 6.004, -12.901], [1.338, 4.192, -12.836], [-1.615, 8.213, -11.835], [0.813, 8.842, -11.794], [2.935, 7.311, -11.744], [-0.919, 3.867, -11.7], [3.183, 4.746, -11.35], [0.649, 6.128, -11.047], [-3.054, 6.342, -10.96], [2.12, 8.61, -9.509], [0.124, 10.344, -9.444], [2.056, 3.002, -9.454], [-0.072, 4.398, -9.307], [-2.085, 7.443, -7.316], [0.025, 11.816, -7.296], [-0.044, 5.931, -7.264], [2.091, 7.354, -7.296], [-2.087, 8.855, -5.218], [-2.087, 2.952, -5.218], [0.0, 10.331, -5.218], [0.0, 4.428, -5.218], [-4.174, 5.904, -3.131], [0.0, 5.904, -3.131], [-2.087, 7.38, -3.131], [2.087, 7.38, -3.131], [-2.087, 8.855, -1.044], [-2.087, 2.952, -1.044], [0.0, 10.331, -1.044], [0.0, 4.428, -1.044], [-4.174, 5.904, 1.044], [0.0, 5.904, 1.044], [-2.087, 7.38, 1.044], [2.087, 7.38, 1.044], [-2.087, 8.855, 3.131], [-2.087, 2.952, 3.131], [0.0, 10.331, 3.131], [0.0, 4.428, 3.131], [-4.174, 5.904, 5.218], [0.0, 5.904, 5.218], [-2.087, 7.38, 5.218], [2.087, 7.38, 5.218], [0.097, 4.313, 7.138], [1.976, 8.983, 7.162], [-1.97, 8.716, 7.405], [-0.07, 10.452, 7.524], [-1.313, 1.83, 9.423], [-0.034, 5.081, 9.482], [-2.556, 6.882, 9.568], [-0.299, 10.901, 9.745], [-2.092, 4.665, 10.966], [0.358, 9.238, 11.059], [2.276, 5.838, 11.128], [0.166, 3.011, 11.234], [2.64, 3.824, 11.848], [-3.94, 6.226, 11.874], [1.821, 7.905, 11.912], [0.257, 5.694, 11.953], [-2.563, 7.856, 12.538], [-1.106, 3.974, 12.708], [-0.441, 7.889, 13.156], [0.868, 9.913, 13.169], [-1.863, 5.945, 13.372], [2.343, 5.908, 13.395], [-0.453, 1.99, 13.522], [0.942, 3.931, 13.552], [1.574, 7.918, 14.622], [0.224, 5.984, 14.634], [-1.094, 9.847, 14.658], [-3.929, 5.894, 14.667], [-2.491, 7.879, 14.768], [-1.191, 3.976, 14.822], [0.943, 3.97, 15.976], [2.318, 5.938, 15.883], [-0.443, 7.904, 15.942], [-0.446, 1.986, 15.971], [0.931, 9.862, 15.949], [-1.844, 5.938, 15.97], [0.248, 5.933, 17.182], [1.636, 7.898, 17.175], [-1.155, 9.874, 17.187], [-1.146, 3.961, 17.237], [-3.941, 5.93, 17.175], [-2.536, 7.904, 17.225], [-0.444, 7.895, 18.449], [0.932, 9.87, 18.451], [2.32, 5.934, 18.43], [-1.844, 5.934, 18.437], [-0.451, 1.992, 18.454], [0.936, 3.973, 18.463], [-1.162, 9.877, 19.702], [-3.944, 5.933, 19.668], [1.633, 7.906, 19.693], [-2.521, 7.896, 19.709], [-1.142, 3.956, 19.693], [0.238, 5.936, 19.718]]}}], "notes_on_the_results": {"notes": ["in cells 1 and 2 the two interfaces together are rich in the semiconductor's anions, as the search could choose among a face's endings and add atoms; a real contact with fewer to draw on could have another barrier", "in all of its cells the two crystals have mixed, so the interface isn't abrupt: the barrier there is that of the mixed layer found, and not of the contact's own crystal and face, and the interface energy includes the heat of that reaction, as far as this thin cell and short search let it go", "the search could add or remove atoms at the chemical potentials given, as if from a reservoir, and the interface energy includes what that gained; had the two crystals been their only source, with pure elements left over, the same cells would give −0.09 J/m², or less if those elements reacted in turn", "the learned potential has no spin; in r²SCAN the moments were started parallel, and some may have turned over; no other start was tried, though another order may lie lower, and the real crystal may be antiferromagnetic or nonmagnetic"]}, "run_times": ["structure search with the learned potential PET-MAD, 7 runs (111 to 247 atoms): 783 to 1,826 s each on 16 vCPUs (AMD EPYC).", "r²SCAN relaxation in our DFT code, 2 runs (111 to 117 atoms): 223 to 259 s each on 16 vCPUs (AMD EPYC, Intel Xeon).", "r²SCAN single point in our DFT code (117 atoms): 14,947 s on 16 vCPUs (Intel Xeon).", "r²SCAN single point in our DFT code (111 atoms): 436 s on 16 vCPUs (AMD EPYC).", "r²SCAN relaxation of the bulk contact, strained and unstrained, in our DFT code, 2 runs (1 atoms): 18 to 50 s each on 4 vCPUs (AMD EPYC)."]}